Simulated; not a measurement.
{"formula": "EuCu2Si2", "space_group": "I4/mmm", "property": "magnetic moments under pressure", "method": {"name": "r²SCAN, from cells of slightly less and more volume with the shape and atoms relaxed, at 0 K", "program": "dft", "known_error": "In our tests of r²SCAN on three strongly magnetic metals, the net moment's fall with pressure was within 12% of the measured one in two of them, but three times too small in YFe₂, and in 29 crystals whose d ln m/d ln V was 1 or more, another meta-GGA found no magnetic order in half, and typically differed by a factor of two in the rest."}, "notes": ["The remaining notes are on the crystal's structure and ground state.", "r²SCAN puts Eu's filled 4f levels too high, which narrows the gap of a compound of divalent Eu or closes it, and its volume can be 5% too small. It also binds trivalent Eu too weakly, by about 0.6 eV for each Eu atom beyond its usual error, in our test against measurement.", "r²SCAN can choose the wrong magnetic order in a metal."], "structure": {"cell": {"a": 4.083, "c": 9.853}, "sites": [["Eu", "2a", 0, 0, 0], ["Cu", "4d", 0, 0.5, 0.25], ["Si", "4e", 0, 0, 0.3782]], "relaxed_in": "r²SCAN", "starting_structure": "a calculated one from the Materials Project"}, "values": {"log_moment_slope_with_log_volume": 0.04, "hydrostatic_bulk_modulus_GPa": 100}, "measured": ["Measured: bulk modulus 108 GPa (polycrystal, 298 K, derived from Rayleigh wave modulus as 2 c_R, relation checked by LA phonon velocity, Brillouin scattering).", "Measured: bulk modulus 108 GPa (polycrystal, derived from Rayleigh wave modulus assuming bulk modulus = 2 c_R, Brillouin scattering)."], "ground_state": {"method": "r²SCAN", "program": "dft", "energy_above_hull_meV_per_atom": 0, "magnetic_order": "antiferromagnetic"}, "notes_on_the_results": {"notes": ["With 2% less and more volume (steps of 0.02 in ln V), and the shape and atoms relaxed, in the same magnetic order, the pressure changes by +2.10 and −1.91 GPa, which is a bulk modulus of 100 GPa. Each 1% of volume changes a by 0.36% and c by 0.28%.", "The integral of the spin density's size, which is 1.40 μB per atom, changes by −0.07% when squeezed and by +0.07% when stretched, so d ln m/d ln V is 0.04."]}, "run_times": {"this_property": ["r²SCAN relaxation in a fixed cell, 6 runs (10 atoms, 576 k-points, spin-polarised): from 20 s (1 step) to 61 s (3 steps) on 16 vCPUs (AMD EPYC), summing to 3.6 min."]}}